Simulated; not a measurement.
{"formula": "Bi2MgPtO6", "space_group": "P2_1/c", "property": "Seebeck coefficient against doping and temperature", "of": {"carriers": "holes"}, "method": {"name": "Boltzmann equation at a constant relaxation time, on HSE06's bands with spin–orbit coupling, as our own script fitted them to its levels and r²SCAN's", "program": "The DFT code and BoltzTraP2 26.3.1", "known_error": "In our only tests with gaps over 1 eV in r²SCAN, on three oxides and TiCoSb, whose gaps reach 2.2 eV, it fell short of all 14 measured coefficients, typically by a third."}, "notes": ["BoltzTraP2 interpolated the bands from 330 k-points that symmetry leaves distinct, and misses further points near the edges by about 1 meV.", "Each mass is that of one parabolic band with as many holes and the same conductivity or Seebeck coefficient.", "The values without an axis are for grains of all orientations side by side. In so low a symmetry the axes are the conductivity's principal ones, which are found anew at each doping and temperature.", "While one sign of carrier conducts, the coefficient depends on how the relaxation time changes with energy, and not on its length. The second set of values has scattering in proportion to the density of states, which in doped crystals missed measurements by more, nearly always falling short, and sometimes had the wrong sign.", "Doping only moves the Fermi level in the static crystal's bands, which is crude at 10²¹ per cm³. Phonon drag and polarons are left out, and whether the crystal can be so doped or so heated isn't calculated.", "The remaining notes are on the crystal's structure and ground state.", "In our tests on compounds of Rh, Ir, Pd, Pt or Au with oxygen or a halogen, the gap in r²SCAN was typically 30 to 50% narrower than HSE06's, which may itself be too wide.", "With spin–orbit coupling a gap in r²SCAN is usually too narrow, so it needn't be nearer the real one than the gap without."], "caution": "Some of these results are doubtful; see the notes after them.", "values": {"net_doping_per_cm3": [1e+18, 1e+19, 1e+20, 1e+21], "seebeck_coefficient_microvolt_per_K": {"300 K": [604, 407, 220, 89], "600 K": [725, 527, 332, 158], "900 K": [785, 587, 390, 202]}, "seebeck_coefficient_with_scattering_by_density_of_states_microvolt_per_K": {"300 K": [526, 329, 142, -2], "600 K": [638, 440, 245, 77], "900 K": [712, 514, 318, 140]}, "seebeck_coefficient_by_axis_microvolt_per_K": {"best conducting": {"300 K": [599, 402, 214, 75], "600 K": [707, 508, 313, 134], "900 K": [761, 563, 365, 176]}, "second": {"300 K": [610, 413, 226, 102], "600 K": [746, 548, 353, 184], "900 K": [807, 609, 412, 223]}, "third": {"300 K": [640, 444, 262, 146], "600 K": [792, 594, 399, 218], "900 K": [845, 646, 449, 255]}}, "conductivity_over_relaxation_time_1e18_per_ohm_m_s": {"300 K": [0.017, 0.17, 1.6, 10], "600 K": [0.01, 0.1, 0.96, 7.6], "900 K": [0.0071, 0.071, 0.7, 6.1]}, "conductivity_over_relaxation_time_by_axis_1e18_per_ohm_m_s": {"best conducting": {"300 K": [0.037, 0.37, 3.5, 21], "600 K": [0.02, 0.2, 1.9, 14], "900 K": [0.013, 0.13, 1.3, 10]}, "second": {"300 K": [0.0098, 0.098, 0.92, 6.2], "600 K": [0.0064, 0.063, 0.62, 5.2], "900 K": [0.005, 0.05, 0.5, 4.6]}, "third": {"300 K": [0.0038, 0.038, 0.37, 3.5], "600 K": [0.0035, 0.035, 0.35, 3.4], "900 K": [0.0034, 0.034, 0.34, 3.4]}}, "fermi_level_below_the_valence_band_top_eV": {"300 K": [-0.12, -0.06, 0.01, 0.1], "600 K": [-0.31, -0.19, -0.07, 0.06], "900 K": [-0.54, -0.36, -0.18, 0.02]}, "conductivity_mass_in_electron_masses": {"300 K": [1.7, 1.7, 1.8, 2.8], "600 K": [2.8, 2.8, 2.9, 3.7], "900 K": [3.9, 4.0, 4.0, 4.6]}, "seebeck_mass_in_electron_masses": {"300 K": [2.4, 2.4, 2.5, 3.1], "600 K": [3.0, 3.0, 3.0, 3.3], "900 K": [3.2, 3.2, 3.2, 3.3]}, "highest_power_factor_over_relaxation_time_1e10_W_per_m_K2_s": {"300 K": 9.1, "600 K": 19, "900 K": 25}, "doping_at_that_power_factor_per_cm3": {"300 K": 3e+20, "600 K": 9e+20, "900 K": 1e+21}, "seebeck_coefficient_at_that_power_factor_microvolt_per_K": {"300 K": 139, "600 K": 168, "900 K": 202}, "gap_of_these_bands_eV": 2.6}, "structure": {"cell": {"a": 5.541, "b": 5.76, "c": 9.509, "beta": 123.99}, "sites": [["Bi", "4e", 0.2332, 0.0658, 0.7281], ["Mg", "2a", 0, 0, 0], ["Pt", "2d", 0.5, 0, 0.5], ["O", "4e", 0.1632, 0.0387, 0.2563], ["O", "4e", 0.2076, 0.6806, 0.0215], ["O", "4e", 0.3447, 0.2259, 0.0615]], "relaxed_in": "r²SCAN", "starting_structure": "a calculated one from the Alexandria database"}, "ground_state": {"method": "r²SCAN", "program": "dft", "energy_above_hull_meV_per_atom": 20, "magnetic_order": "none"}, "notes_on_the_results": {"notes": ["The bands are r²SCAN's, corrected by a fit to HSE06's own levels at 38 k-points. Near the edges the fit misses a point that is left out of it by about 6 meV, on average.", "The bands have a gap of 2.60 eV, against a gap of 1.70 eV in r²SCAN with spin–orbit coupling.", "Within 0.3 eV of their top, the valence bands have maxima at the zone-boundary point k = (0.5, 0, 0) (one valley), at the zone-boundary point k = (0, 0.5, 0.5) (one valley, 0.12 eV lower), at a point near k = (0.14, 0, −0.08) (2 valleys, 0.14 eV lower), at the zone-boundary point k = (0.5, 0.5, 0) (one valley, 0.19 eV lower) and further off at other points. Here k is in the reciprocal axes of the conventional cell. Valleys with a barrier of under 15 meV between them count as one.", "The highest power factor is sought among the dopings of 10¹⁷ to 10²¹ per cm³ that give the coefficient the carriers' own sign, and leave the Fermi level within 0.5 eV of the gap. At 900 K it is still rising at one of those limits."]}, "run_times": {"this_property": ["r²SCAN+SOC single point with band energies, 8 runs (20 atoms, 36 k-points): from 10 s (bands at 8 k-points) to 80 s (bands at 79 k-points) on 16 vCPUs, summing to 5.4 min.", "Gaussian-process model of a hybrid's correction to the bands, 3 runs: 1 to 2 s each on 4 vCPUs (AMD EPYC), summing to 5 s.", "HSE06+SOC single point with band energies, 4 runs (20 atoms, 18 k-points, light settings): from 1.8 min (bands at 9 k-points) to 3.0 min (bands at 6 k-points) on 32 vCPUs (Intel Xeon), summing to 8.7 min.", "BoltzTraP2, band interpolation and Boltzmann transport (20 atoms, 10 bands, 330 irreducible k-points): 5 s on 4 vCPUs (AMD EPYC).", "BoltzTraP2, band interpolation and search for valleys (20 atoms, 10 bands, 330 irreducible k-points): 4 s on 4 vCPUs (AMD EPYC).", "Together these used 6.1 vCPU-hours."]}}